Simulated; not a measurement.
{"formula": "La3Au2In9", "space_group": "Immm", "property": "relaxed structure and formation energy", "method": {"name": "r²SCAN", "program": "dft", "known_error": "On alloys and other crystals with few anions or none in our tests, it missed measured formation enthalpies by 0.05 eV per atom and volumes by 1.5% on average. Its competing phases and elements may have used any of our builds. Put on one zero, their energies agreed within 0.13 meV per atom in nine of ten, but about one magnetic run in fifty ended in another state."}, "notes": ["A learned potential took the relaxation's first steps, and DFT finished it. No distortion of lower symmetry was looked for, except any that an order of spins or orbitals brings, so the crystal may be unstable against one.", "The values with spin–orbit coupling rest on a further run, with no atom moved. All the others leave it out.", "The hull is built from a list of measured and predicted phases of these elements, in the same method. Most of those were relaxed by a learned potential and then loosely by DFT, which in a few left the potential's cell as it was.", "In our tests the cohesive energies of 22 transition metals missed by 0.4 eV per atom on average, and a compound carries its elements' errors in proportion.", "The states at the Fermi level are averaged over about 0.1 eV.", "A label such as La1 counts that element's sites, in the structure's order.", "The formation energy is relative to double hcp La, fcc Au and tetragonal In.", "Our list of phases has no other structure of this formula, so none was compared."], "structure": {"cell": {"a": 4.701, "b": 11.326, "c": 13.471}, "sites": [["La", "2a", 0, 0, 0], ["La", "4i", 0, 0, 0.3225], ["Au", "4h", 0, 0.2032, 0.5], ["In", "2d", 0.5, 0, 0.5], ["In", "8l", 0, 0.2774, 0.1322], ["In", "8l", 0, 0.3738, 0.3405]], "relaxed_in": "r²SCAN", "before_relaxation": {"source": "a guess, made by putting other elements into a known structure and scaling its cell", "space_group": "Immm", "cell": {"a": 4.719, "b": 11.301, "c": 13.598}, "sites": [["La", "2a", 0, 0, 0], ["La", "4i", 0, 0, 0.3117], ["Au", "4h", 0, 0.2119, 0.5], ["In", "2d", 0.5, 0, 0.5], ["In", "8l", 0, 0.2788, 0.134], ["In", "8l", 0, 0.3741, 0.3385]]}}, "values": {"formation_energy_eV_per_atom": -0.578, "energy_above_hull_meV_per_atom": 35, "cohesive_energy_eV_per_atom": 3.45, "band_gap_eV": 0.0, "states_at_fermi_level_per_eV_per_atom": 0.34, "unenhanced_sommerfeld_coefficient_mJ_per_K2_per_mol_of_atoms": 0.8, "density_g_per_cm3": 8.54, "volume_Å3_per_atom": 25.62, "magnetic_order": "none", "formation_energy_with_spin_orbit_eV_per_atom": -0.585, "band_gap_with_spin_orbit_eV": 0.0, "states_at_fermi_level_with_spin_orbit_per_eV_per_atom": 0.34, "dimensions_of_bonding": 3, "is_polar": false, "nearest_neighbours_Å": {"In–In": 2.86, "Au–In": 2.89, "La–Au": 3.32, "La–In": 3.35}, "neighbours": {"La1": "12 In (8 at 3.49 and 4 at 3.61 Å)", "La2": "2 Au at 3.32 Å and 12 In (10 at 3.35 to 3.52 and 2 at 4.06 Å)", "Au": "8 In (2 at 2.89, 4 at 2.96 and 2 at 3.29 Å) and 2 La at 3.32 Å", "In1": "4 In at 3.09 Å, 4 Au at 3.29 Å and 4 La at 3.35 Å [distorted cuboctahedron]", "In2": "4 In (2 at 2.93, 1 at 3.01 and 1 at 3.09 Å), 2 Au at 2.96 Å and 4 La (2 at 3.50, 1 at 3.61 and 1 at 4.06 Å) [3 more In at 3.56 to 4.00 Å]", "In3": "4 In (1 at 2.86, 2 at 2.93 and 1 at 3.01 Å), 1 Au at 2.89 Å and 4 La (2 at 3.49 and 2 at 3.52 Å)"}, "lowest_mixture_of_other_formulas": [{"formula": "LaIn3", "space_group": "P6_3/mmc", "share_of_atoms": 0.514, "formation_energy_eV_per_atom": -0.598, "structure_is_by_analogy": true}, {"formula": "La2Au3In5", "space_group": "Cmc2_1", "share_of_atoms": 0.286, "formation_energy_eV_per_atom": -0.676, "structure_is_from": "Alexandria"}, {"formula": "LaAu2In4", "space_group": "Pnma", "share_of_atoms": 0.2, "formation_energy_eV_per_atom": -0.563, "structure_is_from": "the Materials Project"}], "energy_above_that_mixture_meV_per_atom": 35}, "notes_on_the_results": {"notes": ["No lower state came from starting with parallel or opposed spins."]}, "run_times": {"relaxation_and_ground_state": ["The learned potential PET-MAD, first guess at the structure, which DFT may not use (14 atoms): 15 s on 4 vCPUs (Intel Xeon).", "r²SCAN single point, 2 runs (14 atoms): 24 s (96 k-points, light settings) and 34 s (24 k-points, spin-polarised) on 4 vCPUs (Intel Xeon).", "r²SCAN single point, 10 runs: from 8 s (14 atoms, 288 k-points) to 29 s (28 atoms, 48 k-points, spin-polarised, light settings) on 16 vCPUs, summing to 2.9 min.", "r²SCAN relaxation, 2 runs (14 atoms): 11 s (135 k-points, 5 steps) and 13 s (288 k-points, 4 steps) on 16 vCPUs (AMD EPYC).", "r²SCAN single point with band energies (14 atoms, 135 k-points, bands at 114 k-points): 12 s on 16 vCPUs (AMD EPYC).", "r²SCAN single point with density of states (14 atoms, 81 k-points, 648-point k-mesh for the density of states): 11 s on 16 vCPUs (AMD EPYC).", "r²SCAN+SOC single point with density of states (14 atoms, 81 k-points, 648-point k-mesh for the density of states): 34 s on 16 vCPUs (AMD EPYC).", "Together these used 72 vCPU-minutes."]}}